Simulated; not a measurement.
{"formula": "MgMn2O4", "space_group": "Cc", "property": "effective masses", "method": {"name": "r²SCAN+U without spin–orbit coupling or phonons, as the bare bands' conductivity masses, averaged over each edge's carriers at 300 K", "program": "The DFT code and BoltzTraP2 26.3.1"}, "notes": ["A carrier's mass is the harmonic mean over directions.", "The distance to the next band is the least at one k-point, among the states within 0.1 eV of the edge.", "The moments are held in their order, which a real crystal may have lost at 300 K. Another order, even of nearly the same energy, can halve or double a heavy mass.", "Values are capped at 50 mₑ. A heavier mass is only rough, and the interpolation's noise can make it far too light.", "These masses can depend strongly on the U, and with the same U two codes differed by a quarter in one of our tests. Real carriers in such a crystal may hop as small polarons, which are left out.", "The remaining notes are on the crystal's structure and ground state.", "In our tests on oxides, the gap in r²SCAN with a U missed measured ones by 0.5 eV on average, and was about as often too wide as too narrow.", "r²SCAN+U can choose the wrong magnetic order, or give one to a crystal that really has none."], "caution": "Some of these results are doubtful; see the notes after them.", "structure": {"cell": {"a": 10.319, "b": 5.973, "c": 10.408, "beta": 110.48}, "sites": [["Mg", "4a", 0, 0.2437, 0], ["Mg", "4a", 0.0737, 0.2493, 0.6878], ["Mn", "4a", 0.1493, 0.2563, 0.3767], ["Mn", "4a", 0.3249, 0.0013, 0.1879], ["Mn", "4a", 0.3253, 0.2427, 0.9384], ["Mn", "4a", 0.3253, 0.4995, 0.6881], ["O", "4a", 0.2027, 0.2169, 0.0731], ["O", "4a", 0.2153, 0.2472, 0.5858], ["O", "4a", 0.2167, 0.0208, 0.8057], ["O", "4a", 0.2195, 0.4669, 0.8098], ["O", "4a", 0.4306, 0.472, 0.0651], ["O", "4a", 0.4335, 0.018, 0.0691], ["O", "4a", 0.4348, 0.2488, 0.2933], ["O", "4a", 0.4442, 0.2153, 0.8022]], "relaxed_in": "r²SCAN+U (U = 1.7 eV on Mn)", "starting_structure": "a calculated one from the Alexandria database"}, "values": {"electron_mass_mₑ": 2.4, "electron_masses_by_direction_mₑ": {"at 5° from c": 1.5, "along b": 2.6, "at 5° from the normal to the bc plane": 6.1}, "electron_density_of_states_mass_mₑ": 2.5, "effective_density_of_conduction_states_at_300_K_per_cm3": 1e+20, "distance_to_the_next_conduction_band_of_its_spin_eV": 0.0, "hole_mass_mₑ": 3.2, "hole_masses_by_direction_mₑ": {"along c": 1.5, "along b": 3.5, "normal to the bc plane": "over 50"}, "hole_density_of_states_mass_mₑ": 4.5, "effective_density_of_valence_states_at_300_K_per_cm3": 2.4e+20, "distance_to_the_next_valence_band_of_its_spin_eV": 0.04}, "ground_state": {"method": "r²SCAN+U", "program": "dft", "energy_above_hull_meV_per_atom": 18, "magnetic_order": "antiferromagnetic"}, "notes_on_the_results": {"notes": ["Holes: 1.52 mₑ along c, 3.47 along b and 8100 normal to the bc plane, with a harmonic mean of 3.18. Their density-of-states mass, with all bands and valleys, is 4.47 mₑ. At the edge's own wavevector, the next band of its spin lies 0.16 eV lower. Among the states within 0.1 eV of the edge, that vertical distance falls to about 0.04 eV.", "The gap of these bands, 0.94 eV, is well under HSE06's, 2.22, but HSE06 can overstate the gaps of such compounds, so either may be the nearer.", "The magnetic cell is twice as large as the crystal's primitive cell. That folds the bands, so the next band can be the same one, brought from another wavevector.", "The remaining notes are on the crystal's structure and ground state.", "The crystal lies 18 meV per atom above another structure of this formula, a measured one (COD 1528844) in space group I4_1/amd."], "on_the_method": {"known_error": "We have no test on magnets or on bands as narrow as its holes', whose masses depend strongly on the functional and the U, and whose real carriers often hop as small polarons."}}, "run_times": {"this_property": ["r²SCAN+U single point with band energies, 8 runs (56 atoms, 80 k-points, spin-polarised): from 86 s (bands at 1 k-point) to 13 min (bands at 258 k-points) on 16 vCPUs, summing to 65 min.", "BoltzTraP2, band interpolation and Boltzmann transport (56 atoms, 18 bands, 484 irreducible k-points): 5 s on 4 vCPUs (AMD EPYC).", "Together these used 17 vCPU-hours."]}}